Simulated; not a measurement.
{"formula": "AlCr5Se8", "space_group": "F-43m", "property": "magnetic ground state among collinear orders", "method": {"name": "r²SCAN", "program": "dft", "known_error": "On insulators without a U in our tests, it told rightly whether a magnet has a net moment or is an antiferromagnet in 124 of 135, missed measured ordered moments by 0.4 μB on average, and gave an order to 9 of 22 that really have none. Its competing phases and elements may have used one too. Put on one zero, their energies agreed within 0.13 meV per atom in nine of ten, but about one magnetic run in fifty ended in another state."}, "notes": ["The moments are spins alone, and a site's is that within a sphere whose radius is about 0.4 of its atom's shortest bond.", "A label such as Cr1 counts that element's sites, in the structure's order."], "caution": "Some of these results are doubtful; see the notes after them.", "values": {"magnetic_order": "ferromagnetic", "kind_of_order_is_decided_in_this_method": true, "net_moment_μB_per_formula_unit": 17.0, "magnetisation_T": 0.67, "site_moments_μB": {"Al": 0.03, "Cr1": 3.55, "Cr2": 3.1, "Se1": -0.16, "Se2": -0.06}, "list_of_orders": [{"order": "parallel spins", "energy_meV_per_magnetic_atom": 0}, {"order": "spins opposed in none of the Cr2–Cr2 pairs at 3.66 Å and half at 3.83 Å", "energy_meV_per_magnetic_atom": 38}, {"order": "spins opposed in none of the Cr2–Cr2 pairs at 3.66 Å and 2/3 at 3.83 Å", "energy_meV_per_magnetic_atom": 76}, {"order": "spins opposed in 2/3 of the Cr2–Cr2 pairs at 3.66 Å and none at 3.83 Å", "energy_meV_per_magnetic_atom": 79}]}, "structure": {"cell": {"a": 10.602}, "sites": [["Al", "4a", 0, 0, 0], ["Cr", "4c", 0.25, 0.25, 0.25], ["Cr", "16e", 0.6221, 0.6221, 0.6221], ["Se", "16e", 0.3851, 0.3851, 0.3851], ["Se", "16e", 0.8677, 0.8677, 0.8677]], "relaxed_in": "r²SCAN", "starting_structure": "a calculated one from the Alexandria database"}, "ground_state": {"method": "r²SCAN", "program": "dft", "energy_above_hull_meV_per_atom": 0}, "notes_on_the_results": {"notes": ["By their coarse meshes of k-points, the list's energies can be several meV off.", "This is the lowest state found from nine collinear starts. The list's distances and energies, per Cr, are from rougher runs with fewer k-points, on the structure relaxed from parallel spins. With the two compared states relaxed and with the full k-points, the best other state lies 34 meV per Cr higher. The list leaves out further states, from +85 up.", "Without a U, the gap in r²SCAN of a compound with moments on an open d shell can be several times too narrow."]}}